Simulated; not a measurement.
{"material": "amorphous SiO₂/largely crystalline HfO₂ with an oxide layer of 75% Sn and 25% Lu", "family": "dipole layers between amorphous silica and largely crystalline hafnia", "design": {"dopant": "Lu", "codopant": "Sn", "share": 75}, "added_cations_1e14_per_cm2": {"Lu": 1.81, "Sn": 5.44}, "method": "Learned potentials made this structure. NEP89 quenched the two films, and PET-MAD relaxed them, and then, with every mass set to 25 u, melted the middle of the stack at 5000 K, held it at 3200 K for 4.5 ps, cooled it to 1400 K in 9 ps and then to 100 K, and relaxed it. r²SCAN at 500 eV (PAW, Γ point, dipole correction) then relaxed it for up to 12 steps, towards 0.12 eV/Å. Atoms tagged 0 stayed where the potentials put them, and those tagged 2 moved as one body. The undoped stacks' and crystalline oxides' values were calculated beforehand in the DFT code, with the same PAW files. A threshold shift is the vacuum step of a blank, which is the same stack with a layer of HfO₂, less this stack's.", "check_against_measurements": "This method missed its check: for six elements, differences between mean shifts were 0.32 V off, where 0.25 was allowed and predicting no change gives 0.44. That supports a large change's direction, and not its size. The other quantities are unchecked. No measured shift was compared for Lu. No measured shift was compared for Sn.", "limits": "There is no silicon channel, gate metal or fixed charge, and the layer was put at the interface by hand. The potentials have no explicit long-range electrostatics. PET-MAD's energies favour large dipoles more than r²SCAN's do, so it probably exaggerates differences between layers. The slab's free faces can set its gap. The melt's height is fixed by an assumed volume for each oxide, which the added thickness mostly repeats.", "note": "This is one small glass. Its step scatters from glass to glass by 0.6 to 1.2 V, depending on the layer, so only the mean of many is a prediction. A state's shares are as the DFT code divides it among the atoms, and another division would give other shares.", "zero_of_the_shifts": "The blank only adds HfO₂ to HfO₂, which should shift nothing, yet its vacuum step lies 0.26 ± 0.05 V from that of the stack with no layer, for an unknown cause. So the zero of these shifts is unsure by about that much, and those from the blank were mostly more negative than the measured ones. This layer's mean shift is negative from the blank and positive from the stack with no layer, so the calculation doesn't show which way it moves a threshold.", "threshold_shift_of_all_cells_V": {"mean": -0.09, "standard_error": 0.071, "cells": 122, "mean_from_the_stack_with_no_layer": 0.162}, "r2SCAN": {"vacuum_step_hafnia_less_silica_eV": -1.593, "slab_gap_eV": 3.043, "highest_filled_state_shares": {"O": 0.95, "Si": 0.0, "Hf": 0.04, "Lu": 0.0, "Sn": 0.0}, "lowest_empty_state_shares": {"O": 0.59, "Si": 0.04, "Hf": 0.03, "Lu": 0.01, "Sn": 0.33}, "threshold_shift_V": 0.228, "largest_force_left_eV_per_angstrom": 0.119, "dopants": {"Lu": {"effective_coordination_number": 4.9, "oxygen_bond_angstrom": 2.185, "share_of_its_oxygens_on_Si": 0.3, "share_of_its_oxygens_on_Hf": 0.9}, "Sn": {"effective_coordination_number": 4.7, "oxygen_bond_angstrom": 2.011, "share_of_its_oxygens_on_Si": 0.42, "share_of_its_oxygens_on_Hf": 0.58}}, "Si_O_Si_bridges": 39, "oxygens_on_one_Si": 18, "O_O_bonds": 0}, "structure_from_the_learned_potentials": {"cell_angstrom": [10.5, 10.5, 29.0], "elements": "O O O O O Si Si O Si Si Si Si O O O O O O Si O O O Si O Si Si O Si Si O O O O O O Si O O O O Si O O O O Si Si Si O O O Si Si Si O O O O O O O Si O O O Si O O Si Si O O Hf O O O Hf Hf O O O O Hf O O Hf O O Hf O Hf O O O Hf O O O O O Hf Hf O O O O O O O Hf O O O O O O O Hf Hf Hf Hf O O O O O Hf O O Hf Hf O O Hf Hf O O Hf Hf O Hf Hf O O Lu O O O O O O O Sn O Sn O Sn Sn O O O Lu O Sn O Sn O", "tags": "00011101110100101100001110110011101000110001010010101100001001111000111112211211212111211122221112222112222221121112112221112222221211211211122111111111111111111111111", "positions_angstrom": [[0.65, 7.372, 8.544], [7.923, 1.244, 8.773], [8.606, 9.774, 5.76], [2.291, 2.568, 14.191], [4.105, 8.336, 11.83], [7.674, 6.866, 9.971], [7.054, 9.508, 6.203], [6.407, 7.539, 10.72], [7.91, 2.853, 9.127], [5.14, 2.491, 10.357], [3.577, 5.791, 7.135], [3.438, 9.728, 12.261], [9.646, 9.429, 8.068], [1.666, 3.479, 5.208], [8.927, 7.889, 10.042], [0.365, 2.667, 7.306], [10.219, 4.441, 12.167], [0.436, 6.959, 12.14], [6.63, 6.561, 6.938], [2.725, 1.775, 6.83], [2.504, 6.864, 6.536], [7.392, 6.573, 8.383], [1.261, 1.866, 15.274], [0.637, 1.126, 11.299], [3.554, 4.551, 17.308], [6.426, 0.661, 8.511], [5.455, 0.934, 9.819], [8.771, 4.231, 11.498], [10.016, 9.482, 6.5], [9.395, 3.806, 5.436], [8.988, 3.179, 10.277], [8.132, 5.565, 10.831], [3.234, 7.472, 15.821], [0.58, 0.2, 6.317], [7.785, 3.638, 12.648], [1.262, 1.297, 7.32], [8.175, 3.65, 7.749], [7.003, 2.709, 5.509], [6.466, 3.274, 9.791], [3.854, 3.396, 9.861], [0.353, 3.848, 6.16], [1.536, 0.612, 8.748], [5.041, 6.431, 7.227], [4.598, 1.311, 15.469], [3.737, 4.37, 6.389], [5.11, 7.049, 11.599], [5.783, 1.675, 5.818], [3.136, 2.977, 5.824], [10.29, 1.238, 20.265], [4.432, 2.27, 5.091], [2.961, 10.491, 10.893], [7.929, 3.869, 6.162], [3.296, 4.933, 10.066], [1.466, 0.168, 10.272], [6.676, 9.743, 7.776], [6.801, 7.912, 6.033], [5.627, 1.62, 7.453], [6.175, 0.134, 5.377], [4.426, 5.926, 10.64], [0.434, 5.36, 6.776], [0.163, 8.031, 6.083], [10.197, 8.469, 9.258], [0.625, 9.27, 10.328], [4.974, 2.463, 11.956], [5.451, 6.474, 13.032], [0.928, 6.899, 6.989], [2.892, 5.455, 8.567], [7.207, 5.324, 6.051], [7.081, 3.2, 14.025], [0.992, 5.434, 12.31], [2.076, 4.999, 11.168], [3.534, 3.778, 20.087], [5.259, 6.006, 19.704], [1.597, 0.133, 21.896], [10.341, 8.239, 23.906], [6.704, 4.267, 19.9], [5.321, 2.846, 19.633], [3.344, 1.55, 22.379], [1.261, 8.669, 18.014], [6.924, 1.564, 20.297], [6.846, 0.18, 23.85], [2.95, 9.21, 20.201], [10.342, 6.798, 22.382], [5.745, 8.547, 15.254], [6.782, 6.454, 16.381], [8.397, 0.176, 19.758], [5.093, 7.913, 22.092], [3.547, 4.983, 15.745], [8.647, 4.904, 19.756], [5.654, 2.234, 17.744], [5.094, 9.386, 23.481], [8.605, 5.385, 21.896], [3.344, 0.181, 23.852], [8.59, 7.911, 22.094], [3.766, 1.276, 17.425], [2.31, 5.479, 17.877], [1.674, 1.032, 18.505], [6.84, 8.239, 23.909], [5.093, 2.664, 22.089], [6.845, 5.429, 23.851], [5.094, 4.136, 23.479], [1.226, 10.09, 19.804], [6.915, 10.441, 16.471], [10.346, 5.43, 23.856], [3.344, 5.431, 23.854], [3.344, 8.241, 23.907], [8.605, 0.133, 21.896], [1.596, 5.383, 21.897], [10.346, 0.179, 23.854], [10.022, 7.571, 18.376], [9.019, 1.058, 18.03], [8.594, 2.662, 22.094], [3.335, 6.49, 20.297], [5.248, 7.725, 18.568], [9.886, 9.172, 19.731], [1.593, 7.911, 22.095], [8.426, 6.217, 18.365], [1.714, 6.086, 15.745], [3.342, 6.801, 22.381], [6.841, 6.8, 22.382], [1.594, 9.386, 23.482], [8.915, 6.225, 14.578], [3.886, 9.73, 17.552], [10.462, 6.406, 20.1], [5.098, 0.137, 21.896], [10.346, 2.989, 23.903], [8.594, 9.385, 23.481], [6.842, 2.99, 23.905], [1.596, 2.662, 22.092], [1.596, 4.135, 23.481], [6.774, 8.467, 17.204], [3.346, 2.989, 23.906], [9.358, 9.321, 13.212], [4.727, 9.525, 19.56], [6.843, 1.552, 22.38], [0.248, 3.916, 19.585], [2.095, 0.602, 15.96], [8.597, 4.135, 23.481], [8.522, 5.427, 16.397], [0.867, 8.002, 15.217], [2.259, 9.105, 16.395], [10.345, 1.548, 22.379], [5.095, 5.386, 21.895], [4.945, 4.81, 18.068], [5.116, 6.434, 15.037], [4.516, 0.126, 13.163], [10.48, 6.096, 16.851], [6.946, 6.728, 20.393], [1.48, 5.44, 13.883], [8.72, 8.446, 17.186], [0.027, 1.243, 14.423], [6.84, 9.617, 19.064], [1.907, 5.066, 19.888], [2.08, 9.64, 13.184], [10.017, 7.571, 13.786], [8.732, 3.694, 17.938], [0.317, 0.072, 12.913], [5.903, 10.438, 14.758], [7.874, 3.713, 15.376], [4.248, 1.031, 19.468], [0.549, 2.801, 16.392], [7.539, 2.016, 16.809], [7.073, 1.561, 14.267], [0.065, 2.355, 18.331], [5.548, 3.746, 14.239], [4.187, 2.341, 13.75], [3.009, 3.061, 17.395]]}, "structure_after_r2SCAN": {"cell_angstrom": [10.5, 10.5, 29.0], "elements": "O O O O O Si Si O Si Si Si Si O O O O O O Si O O O Si O Si Si O Si Si O O O O O O Si O O O O Si O O O O Si Si Si O O O Si Si Si O O O O O O O Si O O O Si O O Si Si O O Hf O O O Hf Hf O O O O Hf O O Hf O O Hf O Hf O O O Hf O O O O O Hf Hf O O O O O O O Hf O O O O O O O Hf Hf Hf Hf O O O O O Hf O O Hf Hf O O Hf Hf O O Hf Hf O Hf Hf O O Lu O O O O O O O Sn O Sn O Sn Sn O O O Lu O Sn O Sn O", "tags": "00011101110100101100001110110011101000110001010010101100001001111000111112211211212111211122221112222112222221121112112221112222221211211211122111111111111111111111111", "positions_angstrom": [[0.65, 7.372, 8.544], [7.923, 1.244, 8.773], [8.606, 9.774, 5.76], [2.594, 2.314, 14.044], [4.17, 8.083, 11.774], [7.76, 6.83, 9.95], [7.054, 9.508, 6.203], [6.515, 7.494, 10.728], [7.962, 2.834, 9.11], [5.206, 2.454, 10.324], [3.577, 5.791, 7.135], [3.683, 9.566, 12.149], [9.646, 9.429, 8.068], [1.666, 3.479, 5.208], [8.978, 7.883, 10.054], [0.365, 2.667, 7.306], [10.401, 4.376, 11.994], [0.755, 6.853, 11.986], [6.63, 6.561, 6.938], [2.725, 1.775, 6.83], [2.504, 6.864, 6.536], [7.392, 6.573, 8.383], [1.653, 1.644, 15.198], [0.884, 1.071, 11.351], [4.04, 4.273, 16.893], [6.426, 0.661, 8.511], [5.499, 0.894, 9.834], [8.95, 4.182, 11.365], [10.016, 9.482, 6.5], [9.395, 3.806, 5.436], [9.145, 3.132, 10.148], [8.26, 5.507, 10.741], [3.726, 7.206, 15.515], [0.58, 0.2, 6.317], [8.024, 3.531, 12.517], [1.262, 1.297, 7.32], [8.175, 3.65, 7.749], [7.003, 2.709, 5.509], [6.564, 3.235, 9.855], [3.977, 3.298, 9.644], [0.353, 3.848, 6.16], [1.536, 0.612, 8.748], [5.041, 6.431, 7.227], [5.009, 0.968, 15.285], [3.737, 4.37, 6.389], [5.231, 6.862, 11.51], [5.783, 1.675, 5.818], [3.136, 2.977, 5.824], [10.846, 0.824, 19.991], [4.432, 2.27, 5.091], [3.1, 10.278, 10.789], [7.929, 3.869, 6.162], [3.448, 4.815, 9.95], [1.598, 0.101, 10.25], [6.676, 9.743, 7.776], [6.801, 7.912, 6.033], [5.627, 1.62, 7.453], [6.175, 0.134, 5.377], [4.627, 5.766, 10.482], [0.434, 5.36, 6.776], [0.163, 8.031, 6.083], [10.224, 8.481, 9.258], [0.668, 9.262, 10.319], [4.884, 2.496, 11.886], [5.629, 6.184, 12.879], [0.928, 6.899, 6.989], [2.892, 5.455, 8.567], [7.207, 5.324, 6.051], [7.458, 2.937, 13.881], [1.208, 5.295, 12.138], [2.275, 4.797, 11.052], [4.248, 3.577, 19.553], [5.777, 5.557, 19.28], [2.205, -0.356, 21.6], [10.95, 7.75, 23.61], [7.182, 3.866, 19.419], [5.9, 2.367, 19.498], [3.952, 1.061, 22.083], [1.813, 8.398, 17.69], [7.539, 1.133, 20.029], [7.454, -0.309, 23.555], [3.503, 8.748, 19.88], [10.95, 6.31, 22.086], [6.269, 8.262, 14.962], [7.367, 6.221, 16.115], [8.988, -0.275, 19.464], [5.701, 7.424, 21.796], [3.888, 4.676, 15.316], [9.089, 4.599, 19.469], [6.125, 1.845, 17.584], [5.702, 8.897, 23.185], [9.213, 4.896, 21.6], [3.952, -0.308, 23.556], [9.199, 7.422, 21.798], [4.199, 0.981, 17.295], [2.803, 5.162, 17.541], [2.25, 0.776, 18.335], [7.448, 7.75, 23.613], [5.701, 2.175, 21.793], [7.453, 4.94, 23.555], [5.702, 3.647, 23.184], [1.824, 9.695, 19.486], [7.436, 10.161, 16.129], [10.955, 4.941, 23.56], [3.952, 4.942, 23.558], [3.953, 7.752, 23.611], [9.213, -0.356, 21.6], [2.204, 4.894, 21.601], [10.954, -0.31, 23.558], [10.597, 7.24, 18.059], [9.563, 0.679, 17.779], [9.202, 2.173, 21.798], [3.921, 6.108, 19.993], [5.827, 7.38, 18.296], [10.482, 8.773, 19.469], [2.201, 7.422, 21.8], [9.0, 5.922, 18.067], [2.166, 5.84, 15.449], [3.95, 6.312, 22.085], [7.449, 6.311, 22.086], [2.202, 8.897, 23.186], [9.331, 5.957, 14.33], [4.424, 9.441, 17.276], [11.119, 6.061, 19.779], [5.707, -0.352, 21.6], [10.954, 2.5, 23.607], [9.202, 8.896, 23.185], [7.45, 2.501, 23.609], [2.205, 2.173, 21.796], [2.204, 3.646, 23.185], [7.345, 8.196, 16.881], [3.954, 2.5, 23.61], [9.668, 9.169, 13.189], [5.259, 9.126, 19.253], [7.451, 1.063, 22.084], [0.83, 3.557, 19.404], [2.499, 0.368, 15.822], [9.205, 3.646, 23.185], [9.028, 5.122, 16.124], [1.308, 7.769, 15.006], [2.778, 8.855, 16.044], [10.953, 1.059, 22.084], [5.703, 4.897, 21.599], [5.466, 4.763, 17.409], [5.573, 6.114, 14.896], [4.897, -0.101, 12.915], [10.971, 5.777, 16.548], [7.537, 6.184, 20.071], [1.724, 5.191, 13.673], [9.295, 8.186, 16.908], [0.323, 1.068, 14.452], [7.382, 9.284, 18.745], [2.437, 4.771, 19.541], [2.408, 9.57, 13.203], [10.368, 7.411, 13.654], [9.252, 3.327, 17.788], [0.612, -0.054, 12.917], [6.31, 10.166, 14.464], [8.346, 3.367, 15.203], [4.687, 0.67, 19.364], [1.027, 2.604, 16.329], [8.034, 1.677, 16.636], [7.419, 1.301, 13.918], [0.547, 2.026, 18.18], [5.966, 3.512, 14.226], [4.514, 2.205, 13.759], [3.579, 2.764, 16.929]]}, "run_times": ["melt and quench of 2 cells with the learned potential PET-MAD, 64 runs (167 atoms): 2,305 to 6,877 s each on 4 vCPUs (AMD EPYC, Intel Xeon).", "r²SCAN relaxation, 128 runs (167 atoms): 154 to 1,148 s each on 16 vCPUs (AMD EPYC, Intel Xeon).", "HSE06 single point, 4 runs (167 atoms): 559 to 958 s each on 16 vCPUs (AMD EPYC, Intel Xeon)."]}